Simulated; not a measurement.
{"formula": "CsCuZnSe2", "space_group": "Cmme", "property": "effective masses", "method": {"name": "r²SCAN+rVV10 without spin–orbit coupling or phonons, as the bare bands' conductivity masses, averaged over each edge's carriers at 300 K", "program": "The DFT code and BoltzTraP2 26.3.1", "known_error": "In our tests against HSE06 with spin–orbit coupling, r²SCAN's mean masses were 8% off for the electrons of 12 semiconductors and 13% off for the holes of nine, which were mostly too light."}, "notes": ["A carrier's mass is the harmonic mean over directions.", "The distance to the next band is the least at one k-point, among the states within 0.1 eV of the edge.", "Coordinates of k are in the reciprocal axes of the conventional cell.", "The remaining notes are on the crystal's structure and ground state.", "r²SCAN+rVV10 puts Cu's and Ag's filled d levels too high, so such a compound's gap is typically 0.6 to 1.1 eV too narrow, and can close."], "structure": {"cell": {"a": 6.154, "b": 14.004, "c": 6.201}, "sites": [["Cs", "4g", 0, 0.25, 0.2331], ["Cu", "4c", 0, 0, 0], ["Zn", "4b", 0.25, 0, 0.5], ["Se", "8m", 0, 0.1017, 0.7167]], "relaxed_in": "r²SCAN+rVV10", "starting_structure": "a calculated one from the Alexandria database"}, "values": {"electron_mass_mₑ": 0.45, "electron_masses_by_direction_mₑ": {"along c": 0.44, "along b": 0.44, "along a": 0.47}, "electron_density_of_states_mass_mₑ": 0.44, "effective_density_of_conduction_states_at_300_K_per_cm3": 7.2e+18, "conduction_bottom_at": "zone-boundary point k = (0, 1, 0)", "distance_to_the_next_conduction_band_eV": 0.08, "hole_mass_mₑ": 1.7, "hole_masses_by_direction_mₑ": {"along a": 1.1, "along b": 1.5, "along c": 5.3}, "hole_density_of_states_mass_mₑ": 2.1, "effective_density_of_valence_states_at_300_K_per_cm3": 7.7e+19, "valence_top_at": "zone-boundary point k = (0, 0, 0.5)", "distance_to_the_next_valence_band_eV": 0.16}, "ground_state": {"method": "r²SCAN+rVV10", "program": "dft", "energy_above_hull_meV_per_atom": 37, "magnetic_order": "none"}, "run_times": {"this_property": ["r²SCAN+rVV10 single point with band energies (10 atoms, 36 k-points, bands at 42 k-points): 14 s on 4 vCPUs (Intel Xeon).", "r²SCAN+rVV10 single point with band energies, 5 runs (10 atoms, 36 k-points): from 8 s (bands at 213 k-points) to 31 s (bands at 320 k-points) on 16 vCPUs, summing to 95 s.", "BoltzTraP2, band interpolation and Boltzmann transport (10 atoms, 6 bands, 631 irreducible k-points): 18 s on 4 vCPUs (AMD EPYC).", "Together these used 27 vCPU-minutes."]}}